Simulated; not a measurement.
{"series": "CH3C(CH)CH2* → CH3C(C)CH2* + H*, on the clean faces of conductors", "what_changes": "the face", "about": "These values are gathered from the members' own records, and the series may have further members that aren't given here. A pair of members is compared in the methods that have both. The methods disagree on it if two put it in opposite orders, each by more than any stated margin, and it's otherwise too close to tell if one is within that margin. Signs are counted likewise. A percentage is null where the mean size is within the margin. Agreement between methods doesn't show that they're right.", "quantities": [{"quantity": "the reaction's energy, in eV", "methods_and_checks": ["Plane-wave PAW DFT. rev-vdW-DF2 made the structures and vibrations, from starts that learned potentials proposed, and r²SCAN+rVV10, optB88-vdW and RPBE are single points on those structures. optB88-vdW is close kin to rev-vdW-DF2, so their agreement shows little, and RPBE has no dispersion, so it binds large fragments too weakly. A star marks what is adsorbed. Each fragment is alone in its cell on a clean face, where a film that grows is crowded and rough. Energies are electronic, with no zero-point energy unless they say so. Against 9 binding energies of H, O and small molecules on Ru, Rh and Ir, derived from measurements, the mean absolute error was 0.33 eV (29% of the mean size) in rev-vdW-DF2, 0.49 (43%) in r²SCAN+rVV10, 0.33 (29%) in optB88-vdW and 0.29 (25%) in RPBE. In rev-vdW-DF2, all of them were too strong. RPBE's error is mostly that of NH₃ and two alkanes, which it binds too weakly or not at all. In rev-vdW-DF2, 7 differences between them of over 0.2 eV (0.61 on average) were 25% off, and 100% had the right sign. So rev-vdW-DF2 missed our pass mark (0.2 eV and 25%, with differences under 50% off and 85% right in sign). Trends between faces are barely tested. No measured case had a halogen, a precursor or a large ligand, or was on Mo or a compound."], "members": [{"member": "Al₃Ta(110)", "rev-vdW-DF2": 0.35, "r²SCAN+rVV10": 0.38, "optB88-vdW": 0.35, "RPBE": 0.63}, {"member": "RuAl(100)", "rev-vdW-DF2": 0.49, "r²SCAN+rVV10": 0.59, "optB88-vdW": 0.49, "RPBE": 0.56}], "agreement": {"margin": 0.05, "all methods but RPBE": {"on_each_member's_sign": {"agree": 2, "disagree": 0}, "on_each_pair's_order": {"agree": 1, "disagree": 0}}, "all methods": {"on_each_member's_sign": {"agree": 2, "disagree": 0}, "on_each_pair's_order": {"agree": 0, "disagree": 1}}, "r²SCAN+rVV10 against rev-vdW-DF2": {"on_each_member's_sign": {"agree": 2, "disagree": 0}, "on_each_pair's_order": {"agree": 1, "disagree": 0}, "mean_difference": 0.065, "mean_absolute_difference_as_percent_of_the_mean_size": 15.5, "mean_absolute_difference_in_changes_between_members_as_percent_of_their_mean_size": 50.0}, "optB88-vdW against rev-vdW-DF2": {"on_each_member's_sign": {"agree": 2, "disagree": 0}, "on_each_pair's_order": {"agree": 1, "disagree": 0}, "mean_difference": 0.0, "mean_absolute_difference_as_percent_of_the_mean_size": 0.0, "mean_absolute_difference_in_changes_between_members_as_percent_of_their_mean_size": 0.0}, "RPBE against rev-vdW-DF2": {"on_each_member's_sign": {"agree": 2, "disagree": 0}, "on_each_pair's_order": {"agree": 0, "disagree": 1}, "mean_difference": 0.175, "mean_absolute_difference_as_percent_of_the_mean_size": 41.7, "mean_absolute_difference_in_changes_between_members_as_percent_of_their_mean_size": 150.0}}}, {"quantity": "the barrier, as the rise from the reactants to the highest of them, the top and the products, in eV", "methods_and_checks": ["Plane-wave PAW DFT. rev-vdW-DF2 made the structures and vibrations, from starts that learned potentials proposed, and r²SCAN+rVV10, optB88-vdW and RPBE are single points on those structures. optB88-vdW is close kin to rev-vdW-DF2, so their agreement shows little, and RPBE has no dispersion, so it binds large fragments too weakly. A star marks what is adsorbed. Each fragment is alone in its cell on a clean face, where a film that grows is crowded and rough. Energies are electronic, with no zero-point energy unless they say so. Against 15 barriers of small molecules on Ru, Rh, Ir and NiAl, derived from measurements (three are those of functionals that match molecular beams, one of them RPBE), the mean absolute error was 0.41 eV (46% of the mean size) in rev-vdW-DF2, 0.50 (55%) in r²SCAN+rVV10, 0.35 (39%) in optB88-vdW and 0.16 (18%) in RPBE. On average rev-vdW-DF2 put the 7 from the gas 0.56 eV (77%) too low, the 5 splittings on the surface 0.29 eV (31%) too low and the 3 recombinations 0.28 eV (22%) too high. In rev-vdW-DF2, 29 differences between them of over 0.2 eV (0.87 on average) were 58% off, and 86% had the right sign. So rev-vdW-DF2 missed our pass mark (0.2 eV and 25%, with differences under 50% off and 85% right in sign). RPBE met it. Trends between faces are barely tested. No measured case had a halogen, a precursor or a large ligand, or was on Mo or a silicide."], "members": [{"member": "Al₃Ta(110)", "rev-vdW-DF2": 0.79, "r²SCAN+rVV10": 0.77, "optB88-vdW": 0.88, "RPBE": 0.95}, {"member": "RuAl(100)", "rev-vdW-DF2": 1.06, "r²SCAN+rVV10": 1.17, "optB88-vdW": 1.11, "RPBE": 1.28}], "agreement": {"margin": 0.05, "all methods but RPBE": {"on_each_member's_sign": {"agree": 2, "disagree": 0}, "on_each_pair's_order": {"agree": 1, "disagree": 0}}, "all methods": {"on_each_member's_sign": {"agree": 2, "disagree": 0}, "on_each_pair's_order": {"agree": 1, "disagree": 0}}, "r²SCAN+rVV10 against rev-vdW-DF2": {"on_each_member's_sign": {"agree": 2, "disagree": 0}, "on_each_pair's_order": {"agree": 1, "disagree": 0}, "mean_difference": 0.045, "mean_absolute_difference_as_percent_of_the_mean_size": 7.0, "mean_absolute_difference_in_changes_between_members_as_percent_of_their_mean_size": 48.1}, "optB88-vdW against rev-vdW-DF2": {"on_each_member's_sign": {"agree": 2, "disagree": 0}, "on_each_pair's_order": {"agree": 1, "disagree": 0}, "mean_difference": 0.07, "mean_absolute_difference_as_percent_of_the_mean_size": 7.6, "mean_absolute_difference_in_changes_between_members_as_percent_of_their_mean_size": 14.8}, "RPBE against rev-vdW-DF2": {"on_each_member's_sign": {"agree": 2, "disagree": 0}, "on_each_pair's_order": {"agree": 1, "disagree": 0}, "mean_difference": 0.19, "mean_absolute_difference_as_percent_of_the_mean_size": 20.5, "mean_absolute_difference_in_changes_between_members_as_percent_of_their_mean_size": 22.2}}}]}